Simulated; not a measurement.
{"formula": "LaCuAsO", "space_group": "P4/nmm", "property": "band gap", "method": {"name": "HSE06, without phonons or spin–orbit coupling", "program": "dft", "known_error": "In our tests HSE06 closed several narrow gaps, of up to 0.3 eV, and an optical one of 0.75 eV. A zero can also be false where the real crystal has a lower symmetry."}, "notes": ["The calculation keeps the crystal's symmetry, so it could miss a gap that needs orbitals or charges to order, or atoms to pair."], "structure": {"origin_choice": 2, "cell": {"a": 4.095, "c": 8.586}, "sites": [["La", "2c", 0.25, 0.25, 0.3584], ["Cu", "2a", 0.75, 0.25, 0], ["As", "2c", 0.25, 0.25, 0.848], ["O", "2b", 0.75, 0.25, 0.5]], "relaxed_in": "r²SCAN", "starting_structure": "a calculated one from the Open Quantum Materials Database"}, "values": {"band_gap_eV": 0.0}, "ground_state": {"method": "r²SCAN", "program": "dft", "energy_above_hull_meV_per_atom": 0, "band_gap_eV": 0.0, "magnetic_order": "none"}, "run_times": {"this_property": ["HSE06 single point with band energies (8 atoms, 128 k-points, bands at 2 k-points): 69 s on 16 vCPUs (AMD EPYC).", "HSE06 single point (8 atoms, 128 k-points): 43 s on 16 vCPUs (AMD EPYC).", "Together these used 30 vCPU-minutes."]}}